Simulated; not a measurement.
{"formula": "NiRh8", "space_group": "I4/mmm", "property": "altermagnetism and spin splitting", "method": {"name": "r²SCAN", "program": "dft", "known_error": "Its classing of a given order agreed with a second analysis for all 137 antiferromagnets in our tests, so it is as sure as the calculated order and structure."}, "notes": ["The remaining notes are on the crystal's structure and ground state.", "r²SCAN can give a metal moments that are too large, or that the real one lacks, and can choose the wrong order."], "structure": {"cell": {"a": 8.001, "c": 3.772}, "sites": [["Ni", "2a", 0, 0, 0], ["Rh", "8h", 0.3342, 0.3342, 0], ["Rh", "8i", 0.3327, 0, 0]], "relaxed_in": "r²SCAN", "starting_structure": "a calculated one from the Alexandria database"}, "values": {"is_altermagnet": false, "largest_spin_moment_within_a_sphere_μB": 0.76}, "ground_state": {"method": "r²SCAN", "program": "dft", "energy_above_hull_meV_per_atom": 32, "magnetic_order": "antiferromagnetic"}, "notes_on_the_results": {"notes": ["In the calculated order, spins are parallel out to 3.77 Å, and opposed in all of the Ni–Ni pairs at 5.96 Å and in none at 7.54 Å. The real crystal's pattern can be another.", "It isn't an altermagnet, since a translation takes one spin's atoms to the other's, which makes the two spins' bands the same at every k-point. None of the orders that were searched is one."]}}